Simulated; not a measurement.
{"formula": "Sc3Cu2Zn4", "space_group": "C2/m", "property": "relaxed structure and formation energy", "method": {"name": "r²SCAN", "program": "dft", "known_error": "On alloys and other crystals with few anions or none in our tests, it missed measured formation enthalpies by 0.05 eV per atom and volumes by 1.5% on average. Its competing phases and elements may have used any of our builds. Put on one zero, their energies agreed within 0.13 meV per atom in nine of ten, but about one magnetic run in fifty ended in another state."}, "notes": ["A learned potential took the relaxation's first steps, and DFT finished it. No distortion of lower symmetry was looked for, except any that an order of spins or orbitals brings, so the crystal may be unstable against one.", "The hull is built from a list of measured and predicted phases of these elements, in the same method. Most of those were relaxed by a learned potential and then loosely by DFT, which in a few left the potential's cell as it was.", "In our tests the cohesive energies of 22 transition metals missed by 0.4 eV per atom on average, and a compound carries its elements' errors in proportion.", "The states at the Fermi level are averaged over about 0.1 eV.", "A label such as Sc1 counts that element's sites, in the structure's order.", "The formation energy is relative to hcp Sc (ferromagnetic in r²SCAN, unlike the real metal; the moments lower that metal by about 40 meV per Sc atom), fcc Cu and hcp Zn.", "Our list of phases has no other structure of this formula, so none was compared."], "structure": {"cell": {"a": 9.754, "b": 4.282, "c": 7.975, "beta": 117.27}, "sites": [["Sc", "2a", 0, 0, 0], ["Sc", "4i", 0.3232, 0, 0.3509], ["Cu", "4i", 0.411, 0, 0.7417], ["Zn", "4i", 0.0352, 0, 0.3701], ["Zn", "4i", 0.2831, 0, 0.9475]], "relaxed_in": "r²SCAN", "before_relaxation": {"source": "a calculated one from the Alexandria database", "space_group": "C2/m", "cell": {"a": 9.862, "b": 4.326, "c": 8.061, "beta": 117.53}, "sites": [["Sc", "2a", 0, 0, 0], ["Sc", "4i", 0.3237, 0, 0.3498], ["Cu", "4i", 0.4087, 0, 0.7398], ["Zn", "4i", 0.0371, 0, 0.3718], ["Zn", "4i", 0.2832, 0, 0.9473]]}}, "values": {"formation_energy_eV_per_atom": -0.344, "energy_above_hull_meV_per_atom": 17, "cohesive_energy_eV_per_atom": 3.21, "band_gap_eV": 0.0, "states_at_fermi_level_per_eV_per_atom": 0.51, "unenhanced_sommerfeld_coefficient_mJ_per_K2_per_mol_of_atoms": 1.19, "density_g_per_cm3": 5.87, "volume_Å3_per_atom": 16.45, "magnetic_order": "none", "dimensions_of_bonding": 3, "is_polar": false, "nearest_neighbours_Å": {"Zn–Zn": 2.46, "Cu–Zn": 2.47, "Sc–Zn": 2.81, "Sc–Cu": 2.82}, "neighbours": {"Sc1": "8 Zn (2 at 2.81, 4 at 2.90 and 2 at 2.98 Å), 4 Cu at 2.82 Å and 2 Sc at 3.11 Å", "Sc2": "4 Cu (1 at 2.83, 2 at 2.97 and 1 at 3.00 Å), 8 Zn at 2.88 to 3.06 Å and 2 Sc at 3.11 and 3.17 Å", "Cu": "4 Zn (3 at 2.47 and 1 at 2.88 Å) and 6 Sc at 2.82 to 3.00 Å", "Zn1": "2 Zn at 2.46 and 2.97 Å, 2 Cu at 2.47 Å and 6 Sc at 2.81 to 2.94 Å", "Zn2": "2 Cu at 2.47 and 2.88 Å, 3 Zn (2 at 2.49 and 1 at 2.97 Å) and 6 Sc at 2.90 to 3.06 Å"}, "shortest_distances_of_other_pairs_Å": {"Cu–Cu": 3.66}, "lowest_mixture_of_other_formulas": [{"formula": "ScCuZn", "space_group": "P-62m", "share_of_atoms": 0.667, "formation_energy_eV_per_atom": -0.338, "structure_is_from": "OQMD"}, {"formula": "ScZn2", "space_group": "P6/mmm", "share_of_atoms": 0.333, "formation_energy_eV_per_atom": -0.407, "structure_is_by_analogy": true}], "energy_above_that_mixture_meV_per_atom": 17}, "notes_on_the_results": {"notes": ["No lower state came from starting with parallel or opposed spins."]}, "run_times": {"relaxation_and_ground_state": ["The learned potential PET-MAD, first guess at the structure, which DFT may not use (9 atoms): 18 s on 4 vCPUs (AMD EPYC).", "r²SCAN single point, 3 runs (9 atoms): from 11 s (72 k-points, spin-polarised) to 16 s (240 k-points, light settings) on 4 vCPUs (AMD EPYC), summing to 41 s.", "r²SCAN single point, 9 runs: from 8 s (9 atoms, 240 k-points, spin-polarised, light settings) to 23 s (18 atoms, 120 k-points, spin-polarised, light settings) on 16 vCPUs (AMD EPYC), summing to 1.8 min.", "r²SCAN relaxation (9 atoms, 288 k-points, 6 steps): 14 s on 16 vCPUs (AMD EPYC).", "r²SCAN single point with band energies (9 atoms, 288 k-points, bands at 436 k-points): 11 s on 16 vCPUs (AMD EPYC).", "Together these used 40 vCPU-minutes."]}}